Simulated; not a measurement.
{"step": "SiClI2* → SiClI* + I*", "face": "CsCl-type RuSi(110)", "about": "Part of a network of reactions for the thermal atomic layer deposition of RuSi on itself. The slab was cut from the crystal at rev-vdW-DF2's lattice (a = 2.931 Å), and is 6.3 Å thick, with its lowest 50% of atoms held and Ru and Si outermost. In rev-vdW-DF2 it had the lowest surface energy of 8 endings of 5 low-index faces that aren't polar, each in its smallest cell, at chemical potentials midway between those of the film's equilibria with its two neighbouring solids. In rev-vdW-DF2's tests of this slab with Cl, CO and an adatom, a finer k-mesh than the energies' moved an energy of adsorption by up to 0.03 eV (1.5%), a wider cell (where the site was the same) by 0.02 eV (1.1%), and more held layers by 0.04 eV (2.2%), where the percentages are of those energies' mean size. The film is taken to be this form of the crystal, though it may grow in another, or be amorphous.", "method": "Plane-wave PAW DFT in our DFT code. rev-vdW-DF2 made the structures and vibrations, from starts that learned potentials proposed, and r²SCAN+rVV10, optB88-vdW and RPBE are single points on those structures. optB88-vdW is close kin to rev-vdW-DF2, so their agreement shows little, and RPBE has no dispersion, so it binds large fragments too weakly. A star marks what is adsorbed. Each fragment is alone in its cell on a clean face, where a film that grows is crowded and rough. Energies are electronic, with no zero-point energy unless they say so. The slab is Ru32Si32, with its lowest 32 atoms held, in a cell of 0.97 nm² by 25 Å, with a dipole correction. Its k-mesh is 2×2 shifted for structures and 3×3 for energies, which are extrapolated from a Gaussian smearing of 0.2 eV. Each energy had a search for lower electronic states. rev-vdW-DF2's also tested for a magnet, and the other methods have spin only where it found one. Wavenumbers are with the slab held still, so by the reduced mass the stretch of a bond to one of its atoms is too low, by up to about half where that atom is much the lighter. Reactants and products are each at their lowest found, and apart, from runs that aren't among those timed here. Atoms count as bonded within 1.22 times the sum of their covalent radii plus 0.1 Å, and hollows of different stacking aren't told apart.", "search": "The learned potential PET-MAD began 18 scans and 40 guesses with the bonds half made, and refined the lowest, which it also tried at 24 other places. Another learned potential climbed from 32 copies of the lowest tops. DFT tried 2 of the lowest paths, and a lower one may exist. Moves between sites and conformers are taken to be faster than the step. One calculator jumped between all these structures, which is the likely cause of any warning on its trajectory's energy.", "known_errors": ["Against 15 barriers of small molecules on Ru, Rh, Ir and NiAl, derived from measurements (three are those of functionals that match molecular beams, one of them RPBE), the mean absolute error was 0.41 eV (46% of the mean size) in rev-vdW-DF2, 0.50 (55%) in r²SCAN+rVV10, 0.35 (39%) in optB88-vdW and 0.16 (18%) in RPBE. On average rev-vdW-DF2 put the 7 from the gas 0.56 eV (77%) too low, the 5 splittings on the surface 0.29 eV (31%) too low and the 3 recombinations 0.28 eV (22%) too high. In rev-vdW-DF2, 29 differences between them of over 0.2 eV (0.87 on average) were 58% off, and 86% had the right sign. So rev-vdW-DF2 missed our pass mark (0.2 eV and 25%, with differences under 50% off and 85% right in sign). RPBE met it. Trends between faces are barely tested. No measured case had a halogen, a precursor or a large ligand, or was on Mo or a silicide.", "A random 162 steps were searched again on PET-MAD alone, about three times as hard and from another seed. In rev-vdW-DF2 its top was over 0.1 eV lower (about 14% of a typical barrier) in 24, and that much higher in 11. Only 10 of the lower ones were converged saddles that lead to the products, and those were at most 0.5 eV lower.", "As a test of the program alone, VASP made r²SCAN+rVV10 single points on the same structures for 1099 steps of smaller fragments without spin. Its barriers differed from our DFT code's by a mean 0.004 eV (0.6% of their mean size), and by at most 0.03."], "outcome": "The top is a saddle that was converged on DFT's forces, with a negative curvature along its mode. DFT relaxations from its two sides gave the structures before and after it. Those could stop at 0.05 eV/Å, so either may be a shelf and no true minimum.", "top_above_the_reactants_eV": {"rev-vdW-DF2": 0.47, "r²SCAN+rVV10": 0.49, "optB88-vdW": 0.48, "RPBE": 0.45, "range": "0.04 eV, 8% of their mean size (0.02 eV without RPBE)"}, "reaction_energy_eV": {"rev-vdW-DF2": 0.07, "r²SCAN+rVV10": 0.07, "optB88-vdW": 0.09, "RPBE": -0.05, "range": "0.14 eV, of values near zero (0.02 eV without RPBE)", "signs": "differ, but only by RPBE's"}, "rates": {"about": "By transition-state theory, at kT/h over the highest in free energy of the top and the two sides, with no tunnelling, diffusion or count of equivalent paths. Where two fragments meet, a constant is per site, and is to be multiplied by both coverages. The adsorbate's atoms vibrate harmonically on a rigid slab, with imaginary modes and those under 50 cm⁻¹ raised to that, which understates the entropy of what is loosely bound.", "°C": [200, 300, 400], "forward": {"rev-vdW-DF2_zero_point_change_to_the_top_eV": -0.01, "rev-vdW-DF2_prefactor_over_the_top_at_300_°C_per_s": "2.9e+12", "log10_rate_constant_per_s": {"rev-vdW-DF2": [7.5, 8.4, 9.0], "r²SCAN+rVV10": [7.4, 8.3, 8.9], "optB88-vdW": [7.4, 8.3, 8.9], "RPBE": [7.7, 8.5, 9.1], "range": [0.3, 0.2, 0.2], "range_without_RPBE": [0.1, 0.1, 0.1]}}, "backward": {"rev-vdW-DF2_zero_point_change_to_the_top_eV": -0.01, "rev-vdW-DF2_prefactor_over_the_top_at_300_°C_per_s": "1.7e+12", "log10_rate_constant_per_s": {"rev-vdW-DF2": [8.0, 8.7, 9.2], "r²SCAN+rVV10": [7.9, 8.7, 9.2], "optB88-vdW": [8.1, 8.8, 9.4], "RPBE": [6.9, 7.9, 8.5], "range": [1.2, 0.9, 0.9], "range_without_RPBE": [0.2, 0.1, 0.2]}}}, "in_rev-vdW-DF2": {"apart": {"SiClI2*": "Si to 1 Ru; I to 1 Ru (×2)", "SiClI*": "Si to 2 Ru and 2 Si", "I*": "I to 2 Ru"}, "along_the_path": {"before": {"eV_against_the_top_on_the_structures_mesh": -0.13, "parting_Si2–I4_Å": 2.78, "bonded": "Cl to 1 Ru; Si to 1 Ru; I to 1 Ru"}, "top": {"eV_against_the_top_on_the_structures_mesh": 0.0, "parting_Si2–I4_Å": 3.27, "bonded": "Cl to 1 Ru; Si to 1 Ru; I to 2 Ru and 1 Si"}, "after": {"eV_against_the_top_on_the_structures_mesh": -0.26, "parting_Si2–I4_Å": 4.41, "bonded": "Si to 1 Ru; I to 1 Ru; I to 2 Ru"}}, "at_the_top": {"bonds_to_the_slab_Å": {"Cl1–Ru(s)": [2.72], "Si2–Ru(s)": [2.27], "I4–Ru(s)": [2.8, 3.06], "I4–Si(s)": [3.04]}, "own_bonds_Å": {"Cl1–Si2": 2.15, "Si2–I3": 2.47}, "bader_charge_e": -0.06, "bader_charges_e": {"Cl1": -0.68, "Si2": 1.27, "I3": -0.42, "I4": -0.23}, "work_function_eV": {"clean": 5.14, "with_it": 4.88}, "d_band_centre_of_the_bonded_atoms_when_clean_eV": -1.33, "largest_move_of_a_slab_atom_Å": 0.19, "wavenumbers_cm-1": "10i 20 27 50 70 89 103 122 131 169 402 439", "structure_Å": "Cl1 0.00 0.00 2.62; Si2 -0.91 -1.89 2.15; I3 -1.72 -2.77 4.31; I4 2.06 -3.25 2.40; Ru(s) 0.12 0.28 -0.08; Ru(s) -1.55 -2.13 -0.02; Si(s) 0.94 -2.12 -0.19; Ru(s) 1.83 -4.51 -0.10; Ru(s) 3.45 -2.15 -0.09"}}, "run_times": ["a search for a fragment's poses with the learned potential PET-MAD (68 atoms): 222 s on 16 vCPUs (AMD EPYC).", "a search for a step's saddles with the learned potential PET-MAD (68 atoms): 394 s on 16 vCPUs (AMD EPYC).", "rev-vdW-DF2 search for a saddle and its ends in our DFT code, with the learned potential PET-MAD choosing the steps (68 atoms): 558 s on 16 vCPUs (Intel Xeon).", "rev-vdW-DF2 relaxation of a slab in our DFT code (64 atoms): 22 s on 16 vCPUs (AMD EPYC).", "rev-vdW-DF2 single point on a slab in our DFT code, with a search for lower electronic states, 3 runs (64 to 68 atoms): 13 to 164 s each on 16 vCPUs (AMD EPYC).", "r²SCAN+rVV10 single point on a slab in our DFT code, with a search for lower electronic states, 2 runs (64 to 68 atoms): 79 to 86 s each on 16 vCPUs (AMD EPYC).", "optB88-vdW single point on a slab in our DFT code, with a search for lower electronic states, 2 runs (64 to 68 atoms): 22 to 38 s each on 16 vCPUs (AMD EPYC).", "RPBE single point on a slab in our DFT code, with a search for lower electronic states, 2 runs (64 to 68 atoms): 19 to 28 s each on 16 vCPUs (AMD EPYC).", "searches for saddles and their ends with a learned potential, and not DFT (68 atoms): 11 s on one shared H100.", "rev-vdW-DF2 force constants of an adsorbate by finite differences in our DFT code (68 atoms): 480 s on 16 vCPUs (AMD EPYC)."]}